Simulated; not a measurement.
{"formula": "HfPt5P", "space_group": "P4/mmm", "property": "Bader charges", "method": {"name": "r²SCAN, with Bader's analysis of the density", "program": "our DFT code", "known_error": "In our tests on over 100 crystals, our DFT code's and VASP's mean charges of an element differed by 0.01 e in the median, and by about 0.3 e at most, in perchlorates, where our DFT code's match a calculation with all the electrons."}, "notes": ["Sites are numbered by element in the order of the structure's list, and are given only where an element's atoms differ by 0.05 e or more.", "A Bader charge is not an oxidation state: in a salt it's usually smaller, and in an alloy it also counts how the atoms share the space.", "Our own script averages the atoms' charges, and gives any maximum of the density on a bond between two like atoms of a non-metal or metalloid to those atoms.", "Electrons between the atoms, as in an electride, count as an atom's unless the density has a maximum there.", "The values leave out spin–orbit coupling."], "values": {"mean_charges_e": {"Hf": 2.04, "Pt": -0.46, "P": 0.24}, "charges_of_unlike_sites_e": {"Pt1": -0.67, "Pt2": -0.4}, "mean_basin_volumes_Å3": {"Hf": 11.3, "Pt": 17.6, "P": 11.3}}, "structure": {"cell": {"a": 3.992, "c": 6.939}, "sites": [["Hf", "1a", 0, 0, 0], ["Pt", "1c", 0.5, 0.5, 0], ["Pt", "4i", 0, 0.5, 0.2919], ["P", "1d", 0.5, 0.5, 0.5]], "relaxed_in": "r²SCAN", "starting_structure": "a calculated one from the Alexandria database"}, "ground_state": {"method": "r²SCAN", "program": "our DFT code", "energy_above_hull_meV_per_atom": 2, "magnetic_order": "none"}, "run_times": {"this_property": ["Our DFT code, r²SCAN single point with Bader charges (7 atoms, 810 k-points): 23 s on 4 vCPUs (AMD EPYC)."]}}